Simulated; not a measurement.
{"formula": "Ra2UO4", "space_group": "Pbam", "property": "refractive index and optical absorption", "method": {"name": "r²SCAN+U by independent particles, moved to HSE06's gap, without excitons, local fields, phonons or spin–orbit coupling", "program": "dft", "known_error": "We have no test on magnets, and in our tests on 54 other crystals with direct gaps over 1.2 eV, it missed the refractive index measured below the gap by 3% on average."}, "notes": ["Spin–orbit coupling, which is left out, splits a partly filled f shell, and may change the gap and this spectrum markedly.", "The onsets share the error of HSE06's gap. We have no test on such magnets, and in our tests on four magnetic dioxides of actinides HSE06 missed the measured gap by 0.3 eV on average.", "The remaining notes are on the crystal's structure and ground state.", "Nearly all the compounds of Ra from which the hull is built are copies of like elements' compounds, so a missing competing phase is likelier than usual.", "The ground state's moments on uranium are the spins alone, without the orbital moments that spin–orbit coupling brings. The real moments on uranium, and their order, may be quite different, or they may vanish.", "In our tests on UO₂, CeO₂ and CeF₃, the gap in r²SCAN+U was about 1 to 3 eV too narrow (against the measured gaps in Chen and Kaltsoyannis, J. Phys. Chem. C 126, 11426, 2022; Lukens et al., Chemical Science, 2023; and Itoh et al., Journal of Luminescence, 2009).", "With spin–orbit coupling a gap in r²SCAN+U is usually too narrow, so it needn't be nearer the real one than the gap without.", "r²SCAN+U can choose the wrong magnetic order, or give one to a crystal that really has none."], "caution": "Some of these results are doubtful; see the notes after them.", "values": {"refractive_index_at_long_wavelengths": 2.05, "electronic_permittivity": 4.22, "refractive_index_at_589_nm": 2.12, "refractive_index_at_589_nm_by_polarisation": {"along a": 2.2, "along b": 2.05, "along c": 2.11}, "birefringence_at_long_wavelengths": 0.119, "birefringence_at_589_nm": 0.145, "abbe_number": null, "onset_of_direct_absorption_at_1_per_μm_eV": 1.59, "onset_above_band_gap_eV": 0.15, "onset_of_direct_absorption_at_10_per_μm_eV": 3.01, "direct_absorption_at_589_nm_per_μm": 1.9, "efficiency_of_an_ideal_solar_cell_0.5_μm_thick_by_direct_absorption_percent": 23.7}, "structure": {"cell": {"a": 6.663, "b": 11.097, "c": 3.754}, "sites": [["Ra", "4g", 0.0584, 0.3232, 0], ["U", "2b", 0, 0, 0.5], ["O", "4g", 0.2036, 0.048, 0], ["O", "4h", 0.1333, 0.8207, 0.5]], "relaxed_in": "r²SCAN+U (U = 1 eV on uranium)", "starting_structure": "a guess, made by putting other elements into another crystal's structure, with its cell estimated from like compounds, by learned potentials and a fit to DFT's volumes"}, "ground_state": {"method": "r²SCAN+U", "program": "dft", "energy_above_hull_meV_per_atom": 6, "magnetic_order": "antiferromagnetic", "kind_of_order_is_decided_in_this_method": false}, "notes_on_the_results": {"notes": ["Every transition is moved up by 0.87 eV, which makes the least direct gap 1.53 eV, as in HSE06. The band gap in HSE06 is 1.44 eV, and without phonons nothing is absorbed between the two.", "The transition across r²SCAN+U's least direct gap is weak: its Kane energy 2|p|²/m is 0.13 eV, as a mean over polarisations (0.00 along a, 0.00 along b and 0.40 along c). That is summed over the 2 transitions within about 0.03 eV of the lowest. No transition at that point up to 3.0 eV higher has a mean Kane energy of 1 eV.", "Some polarisation reaches 1 per μm at 1.55 eV, and at 3.02 eV all of them do, a spread of 1.47 eV. By axis, it is first reached at 2.17 eV along a, 3.02 eV along b and 1.55 eV along c.", "Up to 9 eV, the mean ε₂, smoothed by 0.1 eV, has peaks of 0.80 at 2.6 eV, 0.96 at 3.0 eV and 0.74 at 3.5 eV.", "Light of 589 nm lies above the direct gap, so the index there is the real part of a complex one, which we haven't tested and which can change fast with the wavelength. The mean index rises by 0.0755 from 656 to 486 nm, for an Abbe number of 14.8, which doesn't count, since the crystal absorbs at or near those wavelengths.", "Sunlight (AM1.5G) offers 31.2 mA/cm² above the band gap of 1.44 eV, of which a film 500 nm thick on a mirror, with no reflection at its front, absorbs 22.7 by direct transitions. With only the radiative loss of a perfect absorber with that gap, a film's efficiency would be 23.7%. That is as uncertain as the absorption near the edge.", "The shift exceeds the gap that it corrects, so the strength of the absorption near the edge is uncertain. Where that absorption is strong, the index is uncertain too, even at long wavelengths. In a magnet one shift for all transitions is crude, and those within an ion's own shell, which colour many such crystals, are missing. With uranium, spin–orbit coupling could lower the edge by anything from almost nothing to about 1.2 eV, and no value from this spectrum is corrected for that. If p, d or f levels of uranium form a band edge, spin–orbit coupling mixes them, which can brighten a weak or forbidden transition, though not one that parity forbids, and can shrink the spread between polarisations. r²SCAN+U misplaces the f levels of uranium, so the transitions from or to them are unreliable.", "The remaining notes are on the crystal's structure and ground state.", "The magnetic order is undecided, since the lowest states are too close to rank with confidence.", "The gap depends on the order: in r²SCAN+U and on the same k-points, another state, with a net moment of 2.0 μB per formula unit, has a gap that is 0.06 eV narrower.", "The ground state's band edges weren't searched for again with spin–orbit coupling, so its gap with that may be too wide."]}, "run_times": {"this_property": ["HSE06 single point with band energies, 2 runs (28 atoms, 10 k-points, bands at 3 k-points, spin-polarised): 25 to 31 min each on 32 vCPUs (Intel Xeon).", "PBEsol+U single point, 2 runs (28 atoms, 6 k-points, spin-polarised): 69 s to 2.0 min each on 4 vCPUs (Intel Xeon).", "PBEsol+U search for the lowest filling of the orbitals (28 atoms, 6 k-points, spin-polarised, light settings): 16 min on 4 vCPUs (Intel Xeon).", "r²SCAN+U single point with independent-particle optics, 2 runs (28 atoms, 84 k-points, spin-polarised): 3.9 min (1 k-point for the optics, 127 empty bands) and 70 min (195 empty bands, k·p interpolation between the k-points) on 16 vCPUs (Intel Xeon).", "Together these used 51 vCPU-hours."]}}